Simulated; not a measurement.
{"material": "amorphous SiO₂/largely crystalline HfO₂ with an oxide layer of 50% Li and 50% Sn, at 3.6×10¹⁴ cations/cm²", "family": "thinner and thicker dipole layers between amorphous silica and largely crystalline hafnia", "design": {"dopant": "Sn", "codopant": "Li", "share": 50, "cations": 4}, "added_cations_1e14_per_cm2": {"Li": 1.81, "Sn": 1.81}, "method": "Learned potentials made this structure. NEP89 quenched the two films, and PET-MAD relaxed them, and then, with every mass set to 25 u, melted the middle of the stack at 5000 K, held it at 3200 K for 4.5 ps, cooled it to 1400 K in 9 ps and then to 100 K, and relaxed it. r²SCAN at 500 eV (PAW, Γ point, dipole correction) then relaxed it for up to 12 steps, towards 0.12 eV/Å. Atoms tagged 0 stayed where the potentials put them, and those tagged 2 moved as one body. The undoped stacks' and crystalline oxides' values were calculated beforehand in the DFT code, with the same PAW files. A threshold shift is the vacuum step of a blank, which is the same stack with a layer of HfO₂, less this stack's. The blank's layer has as many cations as this one. What HSE06 adds to the blank is taken from a blank with eight. No cell was tested for whether bonds still join the silica to the hafnia.", "check_against_measurements": "At this dose the method failed its check. With La, Al and Y, mean shifts from the blank were 0.165 V off, where predicting no shift gives 0.166, though the three came out in the measured order. From the stack with no layer, which wasn't the check's zero, they were 0.05 V off. The measured values were interpolated or scaled from other doses, and the other elements and quantities are unchecked at this one. No measured shift was compared for Li. No measured shift was compared for Sn.", "limits": "There is no silicon channel, gate metal or fixed charge, and the layer was put at the interface by hand. The potentials have no explicit long-range electrostatics. PET-MAD's energies favour large dipoles more than r²SCAN's do, so it probably exaggerates differences between layers. The slab's free faces can set its gap. The melt's height is fixed by an assumed volume for each oxide, which the added thickness mostly repeats.", "note": "This is one small glass. Its step scatters from glass to glass by 0.6 to 1.2 V, depending on the layer, so only the mean of many is a prediction. A state's shares are as the DFT code divides it among the atoms, and another division would give other shares.", "zero_of_the_shifts": "The blank only adds HfO₂ to HfO₂, which should shift nothing, yet its vacuum step lies 0.21 ± 0.05 V from that of the stack with no layer, for an unknown cause. So the zero of these shifts is unsure by about that much, and those from the blank were mostly more negative than the measured ones.", "threshold_shift_of_all_cells_V": {"mean": -0.306, "standard_error": 0.077, "cells": 124, "mean_from_the_stack_with_no_layer": -0.094}, "r2SCAN": {"vacuum_step_hafnia_less_silica_eV": -1.157, "slab_gap_eV": 4.441, "highest_filled_state_shares": {"O": 0.95, "Si": 0.0, "Hf": 0.05, "Sn": 0.0, "Li": 0.0}, "lowest_empty_state_shares": {"O": 0.58, "Si": 0.08, "Hf": 0.11, "Sn": 0.22, "Li": 0.01}, "threshold_shift_V": -0.549, "largest_force_left_eV_per_angstrom": 0.099, "dopants": {"Li": {"effective_coordination_number": 3.15, "oxygen_bond_angstrom": 1.923, "share_of_its_oxygens_on_Si": 0.71, "share_of_its_oxygens_on_Hf": 0.29}, "Sn": {"effective_coordination_number": 5.31, "oxygen_bond_angstrom": 2.042, "share_of_its_oxygens_on_Si": 0.82, "share_of_its_oxygens_on_Hf": 0.18}}, "Si_O_Si_bridges": 42, "oxygens_on_one_Si": 12, "O_O_bonds": 0}, "structure_from_the_learned_potentials": {"cell_angstrom": [10.5, 10.5, 28.0], "elements": "O O O O O Si Si O Si Si Si Si O O O O O O Si O O O Si O Si Si O Si Si O O O O O O Si O O O O Si O O O O Si Si Si O O O Si Si Si O O O O O O O Si O O O Si O O Si Si O O Hf Hf O Hf Hf O Hf O O O O O Hf O O O O Hf O O Hf Hf Hf Hf Hf O Hf O O Hf Hf O O O O O O O O Hf O O Hf O Hf O O O O O Hf O O Hf O O O O O Hf O O O O Hf O Hf O O O Hf O O Sn O O O Sn Li O Li", "tags": "111000101010110100111100010011000101110011101011010100111101110001110000212121122211121111122121111122212111222222222221211111122122211121121222111111111", "positions_angstrom": [[5.668, 1.628, 12.217], [1.503, 7.777, 10.178], [1.158, 8.601, 13.429], [3.056, 2.138, 5.557], [9.836, 2.84, 7.849], [6.588, 8.017, 8.806], [9.008, 5.327, 13.033], [6.633, 6.939, 7.602], [2.513, 9.084, 10.225], [5.746, 5.693, 7.114], [3.808, 5.306, 11.756], [9.728, 3.36, 6.295], [9.525, 9.966, 10.671], [8.259, 1.454, 14.285], [7.892, 8.933, 8.652], [0.06, 1.078, 12.534], [4.562, 0.267, 6.724], [6.863, 2.815, 7.789], [6.429, 6.604, 11.603], [5.238, 5.636, 11.101], [3.516, 1.88, 13.796], [6.824, 7.374, 10.251], [1.737, 2.535, 6.39], [1.404, 1.349, 7.466], [3.181, 6.99, 6.97], [1.966, 6.366, 9.556], [0.522, 5.616, 8.798], [4.098, 9.515, 7.59], [2.256, 1.867, 14.789], [1.889, 0.242, 14.91], [2.936, 9.624, 8.742], [5.341, 8.984, 8.48], [10.031, 4.957, 6.42], [1.685, 10.245, 10.955], [1.696, 6.51, 6.568], [0.25, 0.453, 11.103], [3.794, 8.694, 11.146], [3.755, 9.031, 13.79], [3.284, 7.019, 8.604], [5.412, 4.876, 8.475], [4.818, 2.621, 13.209], [0.332, 1.738, 10.01], [7.612, 5.728, 12.259], [1.871, 3.975, 7.159], [2.633, 5.29, 10.587], [6.883, 3.196, 6.195], [4.181, 8.033, 12.587], [6.837, 1.718, 14.981], [3.531, 8.483, 6.468], [5.937, 2.975, 14.381], [0.426, 2.668, 5.434], [2.274, 9.219, 14.426], [5.512, 3.273, 8.59], [0.095, 1.511, 8.422], [9.933, 4.34, 12.088], [9.592, 6.731, 13.526], [3.436, 6.569, 12.725], [8.95, 4.303, 14.347], [6.562, 4.777, 6.065], [8.13, 2.534, 11.544], [0.95, 2.709, 14.394], [8.468, 10.209, 9.451], [9.449, 0.382, 8.324], [4.343, 6.039, 6.389], [8.344, 2.953, 5.587], [6.764, 1.863, 11.011], [5.79, 2.817, 10.085], [5.778, 7.707, 12.622], [0.892, 5.282, 7.26], [4.426, 1.811, 6.348], [4.299, 2.592, 7.771], [5.72, 2.302, 5.499], [7.155, 1.789, 22.136], [0.146, 2.896, 18.426], [1.902, 0.646, 22.555], [0.1, 8.086, 18.374], [3.654, 1.796, 22.135], [5.447, 9.428, 18.849], [8.912, 0.31, 17.326], [1.899, 5.9, 22.563], [0.152, 3.049, 20.556], [8.902, 8.339, 22.504], [7.116, 4.296, 16.996], [10.116, 6.991, 16.547], [3.533, 2.847, 18.37], [5.407, 0.646, 22.558], [1.907, 1.618, 18.695], [7.312, 1.694, 16.627], [5.28, 1.729, 18.22], [7.109, 2.896, 18.42], [8.861, 4.199, 18.888], [0.149, 5.575, 20.748], [3.65, 7.05, 22.133], [1.736, 0.218, 17.181], [8.902, 9.707, 21.026], [5.448, 5.574, 17.399], [7.152, 8.103, 18.459], [5.412, 4.177, 18.942], [8.807, 5.53, 17.264], [8.911, 6.896, 18.747], [8.9, 5.898, 22.566], [0.151, 1.792, 22.136], [5.403, 9.71, 21.03], [8.801, 1.7, 18.745], [5.402, 5.902, 22.562], [1.854, 9.412, 18.847], [7.254, 9.558, 16.987], [1.935, 4.182, 18.827], [7.154, 0.324, 20.738], [5.401, 3.088, 22.51], [8.903, 3.084, 22.518], [1.901, 9.713, 21.026], [1.899, 8.341, 22.499], [0.151, 8.301, 20.546], [7.152, 7.046, 22.135], [0.151, 0.328, 20.74], [8.902, 4.456, 21.043], [7.161, 3.047, 20.557], [5.398, 8.342, 22.505], [3.848, 6.778, 16.887], [3.653, 8.302, 20.546], [1.811, 6.943, 18.419], [2.142, 5.49, 17.045], [5.41, 6.946, 18.84], [0.05, 1.532, 16.917], [5.519, 0.122, 17.024], [0.115, 4.404, 17.042], [7.157, 8.296, 20.548], [3.651, 5.574, 20.75], [3.684, 9.828, 17.065], [3.655, 0.328, 20.742], [5.402, 4.462, 21.04], [1.904, 3.087, 22.51], [5.755, 0.515, 15.091], [1.589, 5.594, 15.141], [2.763, 1.986, 16.368], [0.15, 7.048, 22.132], [7.1, 6.755, 16.898], [3.636, 8.175, 18.379], [8.901, 0.641, 22.556], [8.895, 9.46, 18.917], [7.154, 5.574, 20.749], [1.899, 4.46, 21.039], [3.654, 3.049, 20.553], [3.795, 4.294, 16.961], [9.54, 2.589, 13.242], [1.962, 8.38, 15.79], [0.001, 9.582, 16.992], [4.091, 3.924, 12.535], [0.537, 7.22, 14.746], [0.307, 4.204, 15.169], [7.214, 0.583, 10.066], [9.486, 3.49, 10.464]]}, "structure_after_r2SCAN": {"cell_angstrom": [10.5, 10.5, 28.0], "elements": "O O O O O Si Si O Si Si Si Si O O O O O O Si O O O Si O Si Si O Si Si O O O O O O Si O O O O Si O O O O Si Si Si O O O Si Si Si O O O O O O O Si O O O Si O O Si Si O O Hf Hf O Hf Hf O Hf O O O O O Hf O O O O Hf O O Hf Hf Hf Hf Hf O Hf O O Hf Hf O O O O O O O O Hf O O Hf O Hf O O O O O Hf O O Hf O O O O O Hf O O O O Hf O Hf O O O Hf O O Sn O O O Sn Li O Li", "tags": "111000101010110100111100010011000101110011101011010100111101110001110000212121122211121111122121111122212111222222222221211111122122211121121222111111111", "positions_angstrom": [[5.468, 1.544, 12.14], [1.429, 7.822, 10.101], [0.92, 8.585, 13.318], [3.056, 2.138, 5.557], [9.836, 2.84, 7.849], [6.588, 8.017, 8.806], [8.761, 5.29, 12.993], [6.633, 6.939, 7.602], [2.45, 9.111, 10.211], [5.746, 5.693, 7.114], [3.661, 5.321, 11.723], [9.728, 3.36, 6.295], [9.467, 9.975, 10.669], [8.023, 1.422, 14.293], [7.892, 8.933, 8.652], [-0.083, 1.081, 12.532], [4.562, 0.267, 6.724], [6.863, 2.815, 7.789], [6.26, 6.628, 11.586], [5.044, 5.732, 11.02], [3.257, 1.907, 13.688], [6.772, 7.405, 10.274], [1.737, 2.535, 6.39], [1.404, 1.349, 7.466], [3.181, 6.99, 6.97], [1.919, 6.403, 9.523], [0.522, 5.616, 8.798], [4.098, 9.515, 7.59], [2.002, 1.882, 14.692], [1.613, 0.263, 14.791], [2.936, 9.624, 8.742], [5.341, 8.984, 8.48], [10.031, 4.957, 6.42], [1.624, 10.278, 10.945], [1.696, 6.51, 6.568], [0.18, 0.47, 11.106], [3.683, 8.683, 11.171], [3.506, 8.99, 13.811], [3.284, 7.019, 8.604], [5.412, 4.876, 8.475], [4.604, 2.575, 13.097], [0.277, 1.755, 10.016], [7.358, 5.643, 12.227], [1.871, 3.975, 7.159], [2.493, 5.313, 10.573], [6.883, 3.196, 6.195], [4.016, 8.014, 12.619], [6.555, 1.704, 14.902], [3.531, 8.483, 6.468], [5.708, 2.965, 14.26], [0.426, 2.668, 5.434], [1.988, 9.222, 14.351], [5.512, 3.273, 8.59], [0.095, 1.511, 8.422], [9.719, 4.312, 12.086], [9.291, 6.734, 13.436], [3.293, 6.539, 12.751], [8.674, 4.284, 14.314], [6.562, 4.777, 6.065], [7.989, 2.457, 11.576], [0.692, 2.745, 14.344], [8.437, 10.223, 9.436], [9.449, 0.382, 8.324], [4.343, 6.039, 6.389], [8.344, 2.953, 5.587], [6.639, 1.798, 11.002], [5.747, 2.818, 10.084], [5.621, 7.706, 12.644], [0.892, 5.282, 7.26], [4.426, 1.811, 6.348], [4.299, 2.592, 7.771], [5.72, 2.302, 5.499], [6.722, 1.835, 22.031], [-0.267, 2.938, 18.326], [1.469, 0.691, 22.45], [-0.329, 8.142, 18.27], [3.222, 1.842, 22.031], [5.024, 9.485, 18.742], [8.51, 0.369, 17.224], [1.466, 5.945, 22.458], [-0.281, 3.095, 20.452], [8.469, 8.385, 22.4], [6.702, 4.35, 16.887], [9.714, 7.044, 16.438], [3.13, 2.89, 18.268], [4.974, 0.691, 22.454], [1.5, 1.669, 18.573], [6.93, 1.754, 16.548], [4.882, 1.78, 18.127], [6.699, 2.96, 18.32], [8.435, 4.255, 18.778], [-0.283, 5.62, 20.644], [3.217, 7.095, 22.028], [1.33, 0.256, 17.068], [8.47, 9.752, 20.922], [5.028, 5.634, 17.301], [6.736, 8.155, 18.355], [4.997, 4.234, 18.836], [8.392, 5.58, 17.158], [8.494, 6.945, 18.638], [8.467, 5.943, 22.461], [-0.282, 1.838, 22.031], [4.971, 9.756, 20.926], [8.399, 1.751, 18.648], [4.969, 5.947, 22.458], [1.429, 9.473, 18.735], [6.837, 9.625, 16.913], [1.524, 4.227, 18.73], [6.722, 0.37, 20.633], [4.969, 3.133, 22.406], [8.47, 3.13, 22.414], [1.468, 9.759, 20.922], [1.466, 8.386, 22.394], [-0.282, 8.346, 20.441], [6.72, 7.092, 22.03], [-0.282, 0.373, 20.636], [8.469, 4.502, 20.939], [6.729, 3.093, 20.452], [4.965, 8.387, 22.4], [3.425, 6.836, 16.808], [3.22, 8.347, 20.442], [1.384, 7.004, 18.337], [1.728, 5.544, 16.984], [4.991, 7.001, 18.742], [-0.345, 1.591, 16.808], [5.099, 0.18, 16.927], [-0.288, 4.458, 16.961], [6.724, 8.342, 20.444], [3.218, 5.619, 20.645], [3.281, 9.868, 16.964], [3.223, 0.373, 20.638], [4.969, 4.507, 20.936], [1.471, 3.132, 22.406], [5.449, 0.525, 14.987], [1.23, 5.639, 15.066], [2.472, 1.986, 16.275], [-0.283, 7.094, 22.028], [6.683, 6.815, 16.804], [3.215, 8.227, 18.283], [8.468, 0.686, 22.452], [8.485, 9.51, 18.81], [6.721, 5.619, 20.644], [1.466, 4.506, 20.935], [3.221, 3.095, 20.449], [3.375, 4.344, 16.869], [9.326, 2.556, 13.243], [1.57, 8.439, 15.723], [-0.415, 9.632, 16.875], [3.963, 3.899, 12.401], [0.197, 7.268, 14.664], [-0.006, 4.229, 15.116], [7.143, 0.561, 10.028], [9.378, 3.445, 10.469]]}, "run_times": ["melt and quench of 2 cells with the learned potential PET-MAD, 64 runs (153 atoms): 2,410 to 6,810 s each on 4 vCPUs (AMD EPYC, Intel Xeon).", "r²SCAN relaxation, 128 runs (153 atoms): 100 to 807 s each on 16 vCPUs (AMD EPYC, Intel Xeon).", "HSE06 single point, 4 runs (153 atoms): 536 to 932 s each on 16 vCPUs (AMD EPYC, Intel Xeon)."]}